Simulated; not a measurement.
{"formula": "NiGaAlO4", "space_group": "Imma", "property": "lattice thermal conductivity", "of": {"temperature_K": 300}, "method": {"name": "the phonons' Boltzmann equation with three-phonon, four-phonon and isotope scattering but none by spins, and wave-like tunnelling between branches, on forces from r²SCAN+U", "program": "The DFT code, phono3py 4.13 and FourPhonon 1.3, with our own scripts for the force constants", "known_error": "In our test of r²SCAN near 300 K on 44 crystals that are bonded in three dimensions, it lay typically 13% above single crystals' measured values and 50% above polycrystals', and one in ten was off by a factor of 2. None of those was a metal or a magnet, or held hydrogen."}, "notes": ["The conductivity is a mean over directions, for the perfect lattice as it is at 0 K, whether or not that survives to this temperature.", "The force constants were fitted to the forces in 50 randomly displaced supercells, with Born charges found by perturbation theory with PBEsol+U, on the crystal as relaxed in that, with a U of 6.2 eV on Ni.", "The forces are those of the antiferromagnetic state that was calculated, at 0 K. Heat that the spins carry is left out, and so is their scattering of phonons. That scattering would lower the lattice's part, above all where the spins are disordered. In our test at 300 K, MnF₂, MnO and MnTe, and NiO and Fe₂O₃ with a U, came out at 0.7 to 1.4 times their measured conductivities, but Cr₂O₃ at 3.4 times.", "The strongest bonds set the cubic forces' share, which says little of a loosely held atom.", "The carriers' medians are weighted by the heat that each mode carries, and that of the free path needn't be the product of the other two. These medians follow whichever modes still carry the heat, so more scattering can raise them.", "Branches are counted from the lowest at each wavevector.", "The phonons' mesh has 630 wavevectors, and a listed mode's share of the heat is that of all its equivalent wavevectors together. The modes nearest Γ also stand for the longer waves that the mesh misses, so their shares, and those of the lowest frequencies, depend on the mesh.", "Tunnelling between branches is in the conductivity, and is left out of the shares of the heat and of the medians.", "The grains' walls are taken to scatter every phonon. The values by axis within one grain include tunnelling.", "The crystal is taken as perfectly ordered, and any mixing of its elements on one kind of site, as in a solid solution, would usually lower the conductivity, and greatly if their masses differ widely.", "An element's sites are numbered in the order in which the structure lists them.", "The heat capacity and the diffusivity too are the vibrations' alone.", "Wavevectors q are in the reciprocal axes of the conventional cell.", "The remaining notes are on the crystal's structure and ground state.", "In our tests on oxides of divalent Mn or Ni, the gap in r²SCAN with a U was mostly too narrow, by up to 1.8 eV.", "r²SCAN+U can choose the wrong magnetic order, or give one to a crystal that really has none."], "structure": {"cell": {"a": 5.703, "b": 5.795, "c": 8.182}, "sites": [["Ni", "4c", 0.25, 0.25, 0.25], ["Ga", "4e", 0, 0.25, 0.6332], ["Al", "4a", 0, 0, 0], ["O", "8h", 0, 0.0043, 0.23], ["O", "8i", 0.2283, 0.25, 0.9989]], "relaxed_in": "r²SCAN+U (U = 2.4 eV on Ni)", "starting_structure": "a calculated one, made by putting other elements into a structure from the Materials Project or the Crystallography Open Database and relaxing it with the learned potential PET-OMat"}, "values": {"conductivity_W_per_m_K": 39, "conductivity_by_axis_W_per_m_K": {"a": 38, "b": 40, "c": 40}, "isotopically_pure_conductivity_W_per_m_K": 40, "conductivity_in_100_nm_grains_W_per_m_K": 16, "conductivity_by_axis_within_one_100_nm_grain_W_per_m_K": {"a": 15, "b": 18, "c": 15}, "frequency_below_which_heat_is_carried_in_100_nm_grains_cm-1": {"50%": 132, "90%": 334}, "percent_of_heat_by_the_lowest_three_branches_in_100_nm_grains": 68, "lattice_thermal_diffusivity_mm2_per_s": 13, "isochoric_heat_capacity_MJ_per_m3_K": 3.04, "heat_carriers": {"median_free_path_nm": 170, "median_speed_km_per_s": 4.5, "median_lifetime_ps": 35, "percent_of_heat_capacity_that_carries_half_the_heat": 0.68}, "frequency_below_which_heat_is_carried_cm-1": {"50%": 88, "90%": 224}, "percent_of_heat_by_frequency_cm-1": {"0 to 50": 17, "50 to 100": 41, "100 to 150": 25, "150 to 200": 6, "200 to 250": 3, "250 to 300": 3, "300 to 350": 2, "over 350": 4}, "percent_of_heat_by_branch": {"1": 26, "2": 37, "3": 24, "4": 1, "5": 1, "6": 0, "7 to 42": 11}, "modes_that_carry_the_most_heat": [{"branch": 3, "at": "q = (1/9, 0, 0)", "equivalent_wavevectors": 2, "frequency_cm-1": 52, "speed_km_per_s": 7.9, "lifetime_ps": 140, "percent_of_heat": 3.2}, {"branch": 2, "at": "q = (1/9, 1/7, 1/5)", "equivalent_wavevectors": 8, "frequency_cm-1": 64, "speed_km_per_s": 4.7, "lifetime_ps": 88, "percent_of_heat": 2.8}, {"branch": 2, "at": "q = (1/9, 0, 0)", "equivalent_wavevectors": 2, "frequency_cm-1": 31, "speed_km_per_s": 4.8, "lifetime_ps": 310, "percent_of_heat": 2.6}, {"branch": 2, "at": "q = (0, 0, 1/5)", "equivalent_wavevectors": 2, "frequency_cm-1": 41, "speed_km_per_s": 4.9, "lifetime_ps": 210, "percent_of_heat": 2.6}, {"branch": 2, "at": "q = (0, 1/7, 0)", "equivalent_wavevectors": 2, "frequency_cm-1": 41, "speed_km_per_s": 4.9, "lifetime_ps": 210, "percent_of_heat": 2.6}, {"branch": 3, "at": "q = (1/9, 0, 1/5)", "equivalent_wavevectors": 4, "frequency_cm-1": 87, "speed_km_per_s": 8.1, "lifetime_ps": 50, "percent_of_heat": 2.5}, {"branch": 1, "at": "q = (1/9, 1/7, 0)", "equivalent_wavevectors": 4, "frequency_cm-1": 50, "speed_km_per_s": 4.8, "lifetime_ps": 140, "percent_of_heat": 2.5}, {"branch": 3, "at": "q = (1/9, 1/7, 1/5)", "equivalent_wavevectors": 8, "frequency_cm-1": 108, "speed_km_per_s": 7.6, "lifetime_ps": 30, "percent_of_heat": 2.5}], "heat_capacity_weighted_anharmonic_linewidth_percent_of_frequency": 0.73, "cubic_forces_at_classical_thermal_displacements_percent_of_harmonic": 14, "four_phonon_percent_of_heat_carrying_phonons_scattering": 2, "tunnelling_percent_of_conductivity": 1}, "ground_state": {"method": "r²SCAN+U", "program": "dft", "energy_above_hull_meV_per_atom": 0, "magnetic_order": "antiferromagnetic"}, "notes_on_the_results": {"notes": ["The conductivity would be 2% higher without four-phonon scattering, and unchanged in the relaxation-time approximation.", "Our own correction for the longest sound waves, which phono3py's mesh samples poorly, gives 15% of the conductivity.", "By the fitted force constants, the lowest optical mode at Γ is 184 cm⁻¹, with 66% of its kinetic energy on Ni and 17% on Ga; and the lowest mode of the waves that double the cell, at q = (0, 1/2, 1/2), is 123 cm⁻¹, moving the atoms mostly along a, with 52% of its kinetic energy on Ni, 24% on O (17% on O1) and 18% on Ga. A mode can be low because its atoms are heavy, so these shares needn't show which atom is held most loosely.", "A separate calculation of its harmonic spectrum, by frozen waves, found no imaginary mode at its own wavevectors."]}, "run_times": {"this_property": ["Drawing of randomly displaced supercells: 2 s on 4 vCPUs (AMD EPYC).", "r²SCAN+U single point, 54 runs (spin-polarised): from 17 s (84 atoms, 6 k-points) to 67 s (140 atoms, 2×2×2 k-mesh) on 16 vCPUs (AMD EPYC), summing to 31 min.", "PBEsol+U single point (28 atoms, 36 k-points, spin-polarised): 17 s on 4 vCPUs (AMD EPYC).", "PBEsol+U single point (28 atoms, 150 k-points, spin-polarised): 11 s on 16 vCPUs (AMD EPYC).", "PBEsol+U relaxation (28 atoms, 36 k-points, spin-polarised, 5 steps): 14 s on 16 vCPUs (AMD EPYC).", "PBEsol+U single point with band energies, 2 runs (28 atoms, 150 k-points, spin-polarised): 12 s (bands at 8 k-points) and 21 s (bands at 73 k-points) on 16 vCPUs (AMD EPYC).", "PBEsol+U DFPT permittivity and Born charges with their ground state (28 atoms, 72 k-points, further k-points of its own for the field's response, spin-polarised): 70 s on 16 vCPUs (AMD EPYC).", "phono3py and FourPhonon, phonon Boltzmann transport with three-phonon scattering and randomly sampled four-phonon processes, after a fit of force constants to given forces (14 atoms, 630 three-phonon q-points): 3.7 min on 16 vCPUs (AMD EPYC).", "Together these used 9.9 vCPU-hours."]}}